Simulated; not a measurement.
{"formula": "CsK2WF6", "space_group": "P2_1/c", "property": "Bader charges", "method": {"name": "r²SCAN+U (U = 3 eV on W), with Bader's analysis of the density", "program": "our DFT code", "known_error": "In our tests on over 100 crystals, our DFT code's and VASP's mean charges of an element differed by 0.01 e in the median, and by about 0.3 e at most, in perchlorates, where our DFT code's match a calculation with all the electrons."}, "notes": ["A Bader charge is not an oxidation state: in a salt it's usually smaller, and in an alloy it also counts how the atoms share the space.", "Our own script averages the atoms' charges, and gives any maximum of the density on a bond between two like atoms of a non-metal or metalloid to those atoms.", "The values leave out spin–orbit coupling.", "The remaining notes are on the crystal's structure and ground state.", "The gap in r²SCAN+U may be too narrow, but a U on Mo or W can also open a gap in a crystal that is really a metal.", "The magnetic orders were compared without spin–orbit coupling, which is strong on W, and can change which is lowest.", "r²SCAN+U can choose the wrong magnetic order, or give one to a crystal that really has none."], "caution": "The crystal's structure or ground state is in some doubt; see the notes after the results.", "structure": {"cell": {"a": 6.388, "b": 6.857, "c": 10.833, "beta": 124.75}, "sites": [["Cs", "2a", 0, 0, 0], ["K", "4e", 0.2193, 0.0268, 0.7266], ["W", "2d", 0.5, 0, 0.5], ["F", "4e", 0.1997, 0.1452, 0.4829], ["F", "4e", 0.2295, 0.7186, 0.8757], ["F", "4e", 0.4408, 0.1324, 0.309]], "relaxed_in": "r²SCAN+U (U = 3 eV on W)", "starting_structure": "a calculated one from the Alexandria database"}, "values": {"mean_charges_e": {"Cs": 0.93, "K": 0.9, "W": 2.19, "F": -0.82}, "mean_basin_volumes_Å3": {"Cs": 36.5, "K": 19.9, "W": 14.6, "F": 16.8}}, "ground_state": {"method": "r²SCAN+U", "program": "our DFT code", "energy_above_hull_meV_per_atom": 37, "magnetic_order": "ferromagnetic", "kind_of_order_is_decided_in_this_method": false}, "notes_on_the_results": {"notes": ["The remaining notes are on the crystal's structure and ground state.", "The lowest calculated mixture of competing phases rests on the fitted energy of W, with which that metal's compounds are usually off by 0.1 eV for each of its atoms, and seldom by over 0.3. Alloys and other metal-rich compounds of W are left out in r²SCAN+U, and one of them might lower the mixture.", "The magnetic order is undecided, since the lowest states are too close to rank with confidence.", "The gap depends on the order: in r²SCAN+U and on the same k-points, another state, with opposed spins and no net moment, has a gap that is 0.09 eV wider."]}, "run_times": {"this_property": ["Our DFT code, r²SCAN+U single point with Bader charges (20 atoms, 120 k-points, spin-polarised): 40 s on 16 vCPUs (Intel Xeon)."]}}